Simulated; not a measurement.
{"formula": "Mg14NiCu", "space_group": "Amm2", "property": "optical response and colour of a metal", "method": {"name": "r²SCAN", "program": "dft", "known_error": "In our tests on 21 metals, its reflectance near 633 nm missed the measured one by 4 percentage points in the median, but by 19 to 28 in copper, TiN and AuAl₂, and in an earlier test by 38 in VN."}, "notes": ["The spectrum is that of independent particles, without local fields or spin–orbit coupling. The free electrons' damping isn't calculated, but taken as 0.1 eV. The transitions between bands are smeared by 0.1 eV, and their lifetimes, which would smooth peaks and dips, are left out.", "A reflectance is a flat surface's at normal incidence, and the colour is that of its mirror reflection in daylight. They and ε are means over polarisations. The film is free-standing and has that mean ε, and the sunlight is AM1.5G. The sphere is far smaller than the wavelength, and a value for a range is a mean over photon energy.", "The lowest plasmon is taken as the first energy at which ε₁ rises through zero with an ε₂ under 2, or under 5 if that zero is sharp. The strongest peak of energy loss can lie far higher. Over 8 eV ε₁ often grazes zero, so the plasmon can be many eV wide, and another zero could have counted. Its energy hasn't been tested against measurement."], "caution": "The crystal's structure or ground state is in some doubt; see the notes after the results.", "structure": {"cell": {"a": 9.746, "b": 6.367, "c": 10.564}, "sites": [["Mg", "2a", 0, 0, 0], ["Mg", "2a", 0, 0, 0.5], ["Mg", "4c", 0.2498, 0, 0.1752], ["Mg", "4c", 0.2525, 0, 0.6742], ["Mg", "4d", 0, 0.2492, 0.7556], ["Mg", "4e", 0.5, 0.248, 0.7221], ["Mg", "8f", 0.2898, 0.2462, 0.4329], ["Ni", "2b", 0.5, 0, 0.5153], ["Cu", "2b", 0.5, 0, 0.0102]], "relaxed_in": "r²SCAN", "starting_structure": "a calculated one from the Alexandria database"}, "values": {"unscreened_plasma_energy_of_free_electrons_eV": 5.59, "least_unscreened_plasma_energy_over_polarisations_eV": 5.34, "polarisation_of_plasmon_and_onset": "none, as they are those of the mean ε", "lowest_plasmon_eV": 11.2, "interband_onset_eV": null, "reflectance_percent": {"450 nm": 86, "550 nm": 86, "633 nm": 85, "650 nm": 85}, "permittivity_at_633_nm": {"ε1": -32, "ε2": 18}, "interband_ε2": {"0.5 eV": 87, "0.75 eV": 48, "1 eV": 77, "1.25 eV": 68, "1.5 eV": 43, "2 eV": 16, "3 eV": 4.0, "5 eV": 1.0}, "plasmonic_quality_−ε1/ε2_at_633_nm": 1.8, "colour_CIELAB": {"L*": 94, "a*": 0, "b*": 0, "C*": 1}, "sunlight_absorbed_by_an_opaque_piece_percent": 17, "daylight_through_a_10_nm_film_percent": 19, "width_of_hyperbolic_range_eV": 0.0, "absorption_of_a_small_sphere_in_water_um2_per_um3": {"400 to 700 nm": 6.5, "700 to 1350 nm": 1.8}, "mean_interband_ε2_from_800_to_2500_nm": 61}, "ground_state": {"method": "r²SCAN", "program": "dft", "energy_above_hull_meV_per_atom": 76, "magnetic_order": "none"}, "notes_on_the_results": {"notes": ["The free electrons' plasma energy is 5.59 eV (5.7 along a, 5.3 along b and 5.8 along c). With the transitions between bands, the lowest plasmon lies at 11.20 eV, where the mean ε₁ rises through zero and ε₂, with the free electrons' part, is 0.20.", "Up to 8 eV, the mean ε₂ of the transitions between bands has a local peak of 79 at 1.1 eV. It is already over 1 at 0.3 eV, the lowest energy that is looked at, so no onset is given. A clear window, in which it stays under 1 just above the plasmon, is looked for only where the plasmon lies under 5 eV.", "The absorption of a small sphere of it in water has no strong, clear peak between 0.5 and 5 eV, but rises to 382 μm² per μm³ by 5 eV. The sphere's plasmon needs ε₁ near −3.5 and a small ε₂.", "From 0.79 eV to 0.97 eV, ε₁ is negative for one polarisation and positive for another. But to count as hyperbolic it has to be larger in size than ε₂ in both, and no such range is 0.05 eV wide. Within that stretch it comes nearest at 0.88 eV, where ε is 15 + 81i along a, −12 + 62i along b and −37 + 65i along c.", "The remaining notes are on the crystal's structure and ground state.", "Learned potentials relaxed some other structures of this formula and put them higher, and DFT didn't calculate them, so one may still be lower."]}, "run_times": {"this_property": ["r²SCAN single point with independent-particle optics (16 atoms, 180 k-points, 191 bands, k·p interpolation between the k-points): 5.4 min on 4 vCPUs (Intel Xeon)."]}}